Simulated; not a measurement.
{"formula": "Mg6Pd2Au", "space_group": "P4_2/mnm", "property": "electric field gradients and quadrupole couplings", "method": {"name": "r²SCAN", "program": "dft", "known_error": "These runs use's own PAW data, which differ from the ground state's."}, "notes": ["The gradients are for atoms at rest. Vzz is the tensor's principal value of largest size. A coupling is the size of eQVzz/h, for the isotope's tabulated quadrupole moment Q (Stone, IAEA, INDC(NDS)-0833, 2021). A site's number counts its element's sites in the structure's order.", "Spin–orbit coupling is left out, which can move the gradients at and beside Au. In our tests it moved some heavy elements' by next to nothing, and Bi's in Bi₂Se₃ by over half."], "caution": "Some of these results are doubtful; see the notes after them.", "values": {"sites": {"Mg1": {"Vzz_1e21_V_per_m2": 0.64, "asymmetry": 0.67, "isotope": "25Mg", "quadrupole_coupling_size_MHz": 3.08, "highest_NQR_line_MHz": 0.86}, "Mg2": {"Vzz_1e21_V_per_m2": -0.43, "asymmetry": 0.86, "isotope": "25Mg", "quadrupole_coupling_size_MHz": 2.06, "highest_NQR_line_MHz": 0.557}, "Pd": {"Vzz_1e21_V_per_m2": null}, "Au": {"Vzz_1e21_V_per_m2": 11.4, "asymmetry": 0.07, "Vzz_axis": "at right angles to c", "isotope": "197Au", "quadrupole_coupling_size_MHz": 150, "highest_NQR_line_MHz": 75.1}}}, "structure": {"cell": {"a": 8.57, "c": 4.42}, "sites": [["Mg", "4f", 0.3698, 0.3698, 0], ["Mg", "8i", 0.026, 0.3157, 0], ["Pd", "4g", 0.3016, 0.6984, 0], ["Au", "2a", 0, 0, 0]], "relaxed_in": "r²SCAN", "starting_structure": "a calculated one from the Alexandria database"}, "ground_state": {"method": "r²SCAN", "program": "dft", "energy_above_hull_meV_per_atom": 46, "magnetic_order": "none"}, "notes_on_the_results": {"notes": ["In 10²¹ V/m², Vzz comes out as +0.92 (asymmetry 0.45) at Pd. That isn't given as a value, since it changes much with the k-points.", "At Au, a coarser mesh of k-points changes the gradient by 6%.", "Among the atoms of Au, Vzz lies along 2 different directions.", "By Löwdin's projections in the DFT code, Au's d orbitals hold 9.84 electrons, and dxy + dx²−y² − (dxz + dyz)/2 − dz² is −0.01, with z along the axis of Vzz. These counts move charge from anions to cations, so they compare only between sites with like neighbours, and to about 0.03 electron. A positive imbalance makes Vzz more positive, but uneven p orbitals, which aren't counted, often outweigh it.", "The gradient at Au is less sure than the known error says. Those of linear gold(I) were 11 to 38% too small, and those of square-planar gold(III) up to 1.9 mm/s off, most of all where the measured one is near zero.", "At Mg1 and Mg2, a coarser mesh of k-points may change the gradient by up to a quarter, or by 0.04 × 10²¹ V/m² where it is small.", "Where the asymmetry is near 1, Vzz's sign and axis say little."]}, "run_times": {"this_property": ["r²SCAN single point with electric field gradients (18 atoms, 576 k-points): 1.8 min on 4 vCPUs (Intel Xeon).", "r²SCAN single point with electric field gradients on a coarser k-mesh as a check (18 atoms, 256 k-points): 37 s on 4 vCPUs (Intel Xeon).", "r²SCAN single point (18 atoms, 256 k-points): 34 s on 4 vCPUs (AMD EPYC).", "Together these used 12 vCPU-minutes."]}}